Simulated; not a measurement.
{"material": "amorphous In₆₈Ge₁₉Zn₁₃ oxide", "family": "amorphous oxide semiconductors", "design": {"base": "In", "second": "Zn", "second_percent": 13, "third": "Ge", "third_percent": 19, "fourth": null, "fourth_percent": 0}, "nominal_atomic_percent": {"Ge": 7.51, "In": 26.88, "O": 60.47, "Zn": 5.14}, "method": "One cell of this glass, which learned potentials quenched from the melt and DFT then relaxed. One cell's values scatter about the glass's. Springs kept the hot anions from pairing. So fast a quench leaves more disorder than a real glass has, and the composition may really crystallise or unmix. VASP then calculated the cells in r²SCAN+rVV10 at one k-point, without spin. A cell counts as relaxed if no force is over 0.15 eV/Å. A learned potential proposes how the ions follow a strain or a field, and directions in which it slides are pinned. That can leave one cell's modulus a fifth too high. The moduli are Voigt's averages, an upper bound. Neighbours are counted within 1.32 times the cation's usual distance to its three nearest anions, and their means are over the cations. The mean bond length averages each kind of bond's median. The formation energy is from the elements' crystals and molecules, whose runs had their own cutoff and k-meshes, with no correction. The electrons' responses are plain r²SCAN's. ε∞ is from our DFT code, by perturbation theory on a 3×3×3 mesh, with the cells as VASP had relaxed them. The ions' part of κ is VASP's, with Born charges from a finite field at one k-point. The spectrum is VASP's, of independent electrons on a 3×3×3 mesh, with the empty bands raised by HSE06's shift. Tauc's line is fitted where α is 30,000 to 200,000 per cm, and no gap is given where it ends well below the cells' lowest transitions. The index is at 633 nm, from our DFT code's ε∞, with that spectrum's dispersion.", "check_against_measurements": {"summary": "Against measurements on dense films and bulk glasses of oxides and oxynitrides, this method's mean error, and its root-mean-square error in a change, were: density 1% low and 5% (45 cases); Young's modulus 18% low and 21% (29 cases); index 1% high and 3% (34 cases); dielectric constant κ 3% low and 37% (76 cases); Tauc gap 13% low and 23% (31 cases, and 1 with no value). Over amorphous materials of all sorts, they were 1% high and 2% for 50 bond lengths, and 1% high and 13% for 53 coordination numbers. No formation energy or thermal conductivity was compared. Those cases had ε∞ from VASP's finite field at one k-point, so the index and κ with our DFT code's ε∞ haven't been compared with measurements.", "properties": {"density": {"bar": "met", "least_change_taken_as_resolved": "12%"}, "Young's modulus": {"bar": "missed, with an error in a change of 21% (23% among films), against a bar of 11% and 64% for predicting no change", "least_change_taken_as_resolved": "26%"}, "refractive index": {"bar": "missed, with an error in a change of 4.1% among films, against a bar of 3.5% and 19% for predicting no change", "least_change_taken_as_resolved": "7%"}, "dielectric constant κ": {"bar": "missed, with an error in a change of 37% (45% among films), against a bar of 15% and 90% for predicting no change", "least_change_taken_as_resolved": "57%"}, "mean bond length": {"bar": "missed, with an error in a change of 2.7% among films, against a bar of 2% and 22% for predicting no change", "least_change_taken_as_resolved": "4%"}, "mean coordination number": {"bar": "missed, with an error in a change of 13% (15% among films), against a bar of 10% and 69% for predicting no change", "least_change_taken_as_resolved": "17%"}}}, "atoms_in_the_cell": {"Ge": 7, "In": 26, "O": 58, "Zn": 5}, "density_g_per_cm3": 6.321, "youngs_modulus_gpa": 100.109, "mean_coordination": 5.263, "mean_bond_length_angstrom": 2.082, "formation_energy_ev_per_atom": -1.76, "static_dielectric_constant": 14.22, "refractive_index": 2.116, "bulk_modulus_gpa": 100.295, "shear_modulus_gpa": 37.532, "electronic_dielectric_constant": 4.227, "hse06_gap_between_levels_at_gamma_ev": 2.288, "failures": [], "structure_from_the_learned_potential": {"cubic_cell_side_angstrom": 10.788, "positions_angstrom": {"Ge": [[3.382, 5.38, 5.615], [9.524, 7.939, 1.371], [2.138, 10.53, 3.522], [2.17, 5.362, 8.566], [7.139, 10.068, 6.021], [9.484, 6.459, 6.843], [2.388, 2.537, 5.448]], "In": [[2.893, 10.315, 0.461], [10.28, 9.541, 5.437], [7.544, 1.549, 9.269], [7.593, 7.471, 4.116], [5.497, 2.007, 1.678], [4.505, 1.531, 7.637], [8.473, 9.185, 8.857], [10.449, 0.338, 0.475], [6.749, 9.355, 0.969], [2.776, 8.835, 6.522], [5.898, 6.912, 6.925], [9.884, 2.441, 5.879], [7.56, 6.287, 9.797], [7.502, 3.963, 7.136], [2.396, 7.603, 3.17], [0.506, 2.55, 2.724], [10.064, 3.585, 9.05], [10.379, 5.521, 3.793], [5.169, 9.426, 8.725], [0.61, 8.042, 9.425], [3.964, 7.166, 0.037], [5.198, 9.808, 3.808], [5.227, 4.095, 9.652], [6.307, 3.899, 4.108], [8.221, 0.642, 3.392], [8.462, 3.277, 1.116]], "O": [[8.94, 2.337, 7.748], [6.772, 7.978, 8.619], [7.23, 10.456, 10.003], [10.028, 4.312, 2.013], [6.086, 8.628, 5.552], [0.922, 9.631, 7.038], [1.428, 0.853, 10.033], [4.781, 3.715, 2.686], [9.636, 4.748, 7.23], [6.422, 5.301, 8.269], [1.372, 0.25, 1.923], [2.659, 4.152, 4.558], [7.284, 2.558, 2.737], [3.346, 9.469, 2.529], [7.85, 6.492, 6.089], [2.304, 8.456, 10.574], [9.358, 7.154, 2.916], [1.207, 2.069, 6.704], [3.796, 6.452, 2.03], [7.075, 5.629, 3.295], [8.662, 9.941, 6.944], [1.334, 5.925, 2.727], [10.736, 7.07, 0.444], [2.925, 7.031, 5.17], [9.446, 7.266, 8.415], [5.141, 5.333, 5.602], [4.88, 9.07, 10.763], [9.295, 9.661, 1.643], [9.626, 1.541, 2.035], [6.565, 0.46, 4.842], [3.661, 2.837, 9.113], [0.082, 3.632, 4.524], [4.188, 7.856, 7.674], [3.393, 10.177, 4.925], [10.258, 9.713, 9.704], [4.05, 2.266, 5.811], [8.711, 4.653, 10.225], [3.904, 1.259, 0.699], [6.173, 10.749, 7.456], [9.371, 1.99, 10.311], [6.197, 2.663, 8.145], [7.891, 3.338, 5.292], [1.964, 1.529, 4.002], [6.142, 8.203, 2.685], [10.424, 7.014, 5.486], [2.731, 4.647, 7.074], [6.319, 0.108, 2.263], [1.029, 4.482, 9.609], [3.525, 5.543, 9.644], [9.884, 0.748, 4.742], [5.791, 5.873, 0.146], [3.419, 10.565, 8.092], [8.064, 7.805, 0.333], [6.571, 2.809, 0.029], [1.464, 6.853, 8.019], [1.078, 9.165, 4.014], [1.826, 3.51, 1.343], [8.357, 9.377, 4.507]], "Zn": [[2.53, 2.444, 10.627], [5.744, 6.181, 2.096], [1.469, 0.434, 8.122], [0.604, 5.185, 0.896], [3.037, 4.559, 2.5]]}}, "structure_relaxed_by_dft": {"cubic_cell_side_angstrom": 10.765, "positions_angstrom": {"Ge": [[3.385, 5.376, 5.59], [9.515, 7.933, 1.373], [2.129, 10.516, 3.521], [2.162, 5.342, 8.536], [7.131, 10.054, 6.014], [9.482, 6.445, 6.838], [2.381, 2.556, 5.438]], "In": [[2.881, 10.294, 0.452], [10.259, 9.491, 5.431], [7.517, 1.544, 9.244], [7.576, 7.437, 4.11], [5.483, 1.995, 1.674], [4.497, 1.535, 7.61], [8.45, 9.173, 8.855], [10.423, 0.35, 0.477], [6.727, 9.324, 0.982], [2.769, 8.811, 6.525], [5.884, 6.902, 6.92], [9.863, 2.416, 5.861], [7.55, 6.273, 9.782], [7.491, 3.966, 7.114], [2.392, 7.591, 3.149], [0.513, 2.547, 2.715], [10.048, 3.552, 9.029], [10.363, 5.506, 3.789], [5.152, 9.411, 8.714], [0.611, 8.044, 9.368], [3.961, 7.152, 0.024], [5.18, 9.78, 3.813], [5.212, 4.088, 9.629], [6.286, 3.87, 4.104], [8.213, 0.62, 3.378], [8.437, 3.281, 1.124]], "O": [[8.916, 2.313, 7.725], [6.756, 7.966, 8.609], [7.209, 10.439, 10.005], [10.007, 4.312, 2.01], [6.06, 8.614, 5.566], [0.91, 9.585, 7.054], [1.417, 0.859, 10.011], [4.768, 3.713, 2.669], [9.636, 4.731, 7.22], [6.408, 5.295, 8.255], [1.361, 0.251, 1.918], [2.65, 4.158, 4.528], [7.264, 2.539, 2.735], [3.344, 9.467, 2.52], [7.84, 6.465, 6.088], [2.299, 8.437, 10.527], [9.348, 7.145, 2.921], [1.208, 2.058, 6.701], [3.787, 6.446, 2.013], [7.081, 5.589, 3.288], [8.656, 9.906, 6.939], [1.326, 5.917, 2.711], [10.724, 7.072, 0.428], [2.94, 7.032, 5.15], [9.432, 7.253, 8.413], [5.148, 5.313, 5.588], [4.864, 9.058, 10.748], [9.264, 9.658, 1.653], [9.604, 1.548, 2.039], [6.554, 0.475, 4.84], [3.64, 2.845, 9.068], [0.094, 3.621, 4.529], [4.168, 7.822, 7.689], [3.379, 10.156, 4.931], [10.23, 9.7, 9.702], [4.055, 2.279, 5.784], [8.704, 4.641, 10.201], [3.901, 1.257, 0.675], [6.174, 10.74, 7.46], [9.341, 1.984, 10.294], [6.179, 2.671, 8.121], [7.882, 3.312, 5.278], [1.97, 1.536, 3.993], [6.122, 8.168, 2.695], [10.409, 7.022, 5.475], [2.727, 4.621, 7.042], [6.293, 0.098, 2.271], [1.013, 4.484, 9.589], [3.509, 5.525, 9.627], [9.882, 0.721, 4.728], [5.78, 5.859, 0.143], [3.411, 10.544, 8.069], [8.05, 7.789, 0.339], [6.55, 2.807, 0.026], [1.457, 6.832, 7.968], [1.071, 9.141, 4.006], [1.816, 3.507, 1.324], [8.328, 9.35, 4.501]], "Zn": [[2.522, 2.449, 10.588], [5.732, 6.143, 2.096], [1.464, 0.444, 8.101], [0.594, 5.187, 0.873], [3.027, 4.56, 2.471]]}}, "run_times": ["r²SCAN response to a field in our DFT code, 4 runs (96 to 99 atoms): 27 to 32 s each on one H100."]}